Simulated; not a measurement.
{"material": "amorphous SiO₂/largely crystalline HfO₂ with an oxide layer of C, at 10.9×10¹⁴ cations/cm²", "family": "thinner and thicker dipole layers between amorphous silica and largely crystalline hafnia", "design": {"dopant": "C", "codopant": null, "share": 50, "cations": 12}, "added_cations_1e14_per_cm2": {"C": 10.88}, "method": "Learned potentials made this structure. NEP89 quenched the two films, and PET-MAD relaxed them, and then, with every mass set to 25 u, melted the middle of the stack at 5000 K, held it at 3200 K for 4.5 ps, cooled it to 1400 K in 9 ps and then to 100 K, and relaxed it. r²SCAN at 500 eV (PAW, Γ point, dipole correction) then relaxed it for up to 12 steps, towards 0.12 eV/Å. Atoms tagged 0 stayed where the potentials put them, and those tagged 2 moved as one body. The undoped stacks' and crystalline oxides' values were calculated beforehand in the DFT code, with the same PAW files. A threshold shift is the vacuum step of a blank, which is the same stack with a layer of HfO₂, less this stack's. In trials with C alone, at eight cations a cell, no chain of bonds joined the silica to the hafnia in 12 of 16 cells. The shift of such a cell is that of two separate faces with the oxide between them, and not of a bonded gate stack. About half of the carbon was free CO₂. The blank's layer has as many cations as this one. What HSE06 adds to the blank is taken from a blank with eight. No cell was tested for whether bonds still join the silica to the hafnia.", "check_against_measurements": "At this dose the method failed its check. With La, Al and Y, mean shifts from the blank were 0.37 V off, where predicting no shift gives 0.29, though the three came out in the measured order. From the stack with no layer, which wasn't the check's zero, they were 0.20 V off. The measured values were interpolated or scaled from other doses, and the other elements and quantities are unchecked at this one. No measured shift was compared for C.", "limits": "There is no silicon channel, gate metal or fixed charge, and the layer was put at the interface by hand. The potentials have no explicit long-range electrostatics. PET-MAD's energies favour large dipoles more than r²SCAN's do, so it probably exaggerates differences between layers. The slab's free faces can set its gap. The melt's height is fixed by an assumed volume for each oxide, which the added thickness mostly repeats.", "note": "This is one small glass. Its step scatters from glass to glass by 0.6 to 1.2 V, depending on the layer, so only the mean of many is a prediction. A state's shares are as the DFT code divides it among the atoms, and another division would give other shares.", "zero_of_the_shifts": "The blank only adds HfO₂ to HfO₂, which should shift nothing, yet its vacuum step lies 0.41 ± 0.05 V from that of the stack with no layer, for an unknown cause. So the zero of these shifts is unsure by about that much, and those from the blank were mostly more negative than the measured ones.", "r2SCAN": {"vacuum_step_hafnia_less_silica_eV": -0.34, "slab_gap_eV": 4.294, "highest_filled_state_shares": {"Si": 0.0, "O": 0.96, "Hf": 0.04, "C": 0.01}, "lowest_empty_state_shares": {"Si": 0.32, "O": 0.65, "Hf": 0.0, "C": 0.04}, "threshold_shift_V": -1.323, "largest_force_left_eV_per_angstrom": 0.51, "dopants": {"C": {"effective_coordination_number": 2.06, "oxygen_bond_angstrom": 1.171, "share_of_its_oxygens_on_Si": 0.0, "share_of_its_oxygens_on_Hf": 0.24}}, "Si_O_Si_bridges": 48, "oxygens_on_one_Si": 0, "O_O_bonds": 0}, "structure_from_the_learned_potentials": {"cell_angstrom": [10.5, 10.5, 32.0], "elements": "Si O O Si O O O O O O O O O O Si O O O O Si O Si O Si O O O Si O O Si O Si Si O O O O O Si O O Si Si Si Si Si O O O O O O Si Si O O O Si Si Si Si O O O O O O Si Si O O O O O Hf O O Hf Hf O O O Hf Hf O Hf O Hf O O Hf O O O O O O O O O O Hf Hf O Hf O Hf Hf Hf O O Hf O O O O O O O O Hf O O O O O O Hf O O Hf O Hf Hf O Hf O Hf Hf Hf O O O C O C O O O C O C C O O O O O C C O O O O O O C O C O O O O C O O C C O", "tags": "011000001100101101111111010100100110011011101011111001101100001100000110122221121212221222111222221221211121111121112211121121211222111122212122111111111111111111111111111111111111", "positions_angstrom": [[5.218, 5.362, 7.865], [1.085, 6.054, 11.426], [8.293, 3.158, 10.216], [4.324, 3.213, 5.976], [1.137, 1.319, 5.792], [6.629, 0.207, 5.995], [0.399, 10.289, 7.946], [4.559, 6.758, 7.306], [1.396, 5.738, 8.869], [2.176, 0.731, 12.31], [2.836, 3.386, 5.334], [2.194, 7.564, 6.522], [0.791, 8.223, 9.896], [7.838, 1.337, 8.112], [1.343, 2.892, 9.253], [9.524, 6.172, 9.865], [4.456, 1.588, 6.105], [8.993, 9.237, 9.576], [5.702, 7.073, 11.724], [8.606, 2.303, 11.597], [5.62, 5.524, 9.411], [4.419, 9.816, 9.263], [3.65, 0.305, 10.261], [5.8, 2.77, 11.655], [0.028, 6.51, 5.374], [10.233, 10.244, 11.726], [10.154, 7.907, 7.527], [10.479, 7.099, 10.824], [5.563, 3.87, 5.1], [4.366, 4.037, 7.399], [0.708, 1.028, 11.589], [4.326, 9.26, 6.154], [7.028, 4.199, 5.802], [10.3, 5.231, 8.812], [9.508, 7.899, 11.813], [3.38, 8.829, 8.518], [7.637, 2.713, 6.01], [5.561, 8.959, 9.997], [4.618, 1.829, 12.281], [1.472, 2.885, 6.071], [3.524, 6.068, 10.719], [7.372, 9.218, 11.866], [5.844, 8.715, 11.574], [0.607, 7.782, 6.204], [2.124, 5.405, 10.323], [0.201, 0.11, 6.325], [8.903, 9.368, 11.227], [5.388, 4.348, 11.699], [10.131, 2.225, 12.143], [7.25, 2.6, 12.484], [4.675, 9.655, 12.341], [1.792, 2.91, 7.662], [9.182, 0.542, 6.014], [5.104, 5.767, 10.933], [7.504, 1.851, 9.584], [9.522, 5.233, 7.423], [5.987, 2.171, 10.107], [1.075, 1.5, 10.053], [10.381, 8.952, 8.759], [7.81, 1.194, 6.51], [5.103, 0.162, 6.546], [3.623, 8.076, 7.093], [10.443, 3.683, 9.239], [8.213, 0.875, 10.76], [5.194, 0.178, 8.154], [0.514, 9.245, 5.49], [6.644, 5.122, 7.097], [0.252, 3.848, 5.598], [9.777, 5.136, 5.836], [3.765, 0.488, 11.87], [2.344, 3.78, 10.22], [8.309, 4.967, 5.114], [1.984, 4.627, 21.3], [5.472, 8.456, 25.075], [5.473, 5.738, 24.891], [1.975, 6.992, 26.472], [1.974, 5.738, 24.891], [3.735, 9.816, 23.183], [8.985, 5.991, 22.775], [5.47, 1.736, 26.464], [7.233, 7.115, 23.084], [3.72, 0.444, 26.829], [0.22, 9.834, 23.208], [7.221, 9.574, 25.361], [0.222, 4.329, 25.378], [1.969, 3.212, 25.082], [3.728, 8.522, 21.548], [7.218, 2.884, 26.898], [8.969, 1.737, 26.466], [8.972, 3.215, 25.085], [8.993, 4.655, 21.231], [3.626, 3.371, 21.596], [5.475, 4.43, 21.354], [7.221, 8.138, 26.894], [1.965, 0.488, 24.877], [8.976, 5.743, 24.897], [8.968, 0.49, 24.878], [1.974, 8.459, 25.074], [8.988, 7.396, 21.265], [0.22, 2.883, 26.9], [5.47, 0.486, 24.876], [6.717, 2.618, 19.642], [3.722, 4.326, 25.371], [1.974, 0.734, 22.722], [0.241, 7.131, 23.058], [5.503, 5.93, 22.75], [3.723, 8.14, 26.893], [1.979, 6.011, 22.76], [7.383, 3.4, 21.455], [0.256, 3.31, 21.604], [7.273, 4.598, 23.21], [3.702, 4.595, 23.236], [5.473, 6.99, 26.473], [5.513, 9.783, 21.261], [3.745, 7.102, 22.99], [1.977, 9.836, 21.282], [7.218, 0.442, 26.833], [3.725, 5.695, 26.846], [0.537, 2.064, 16.984], [3.994, 8.391, 19.206], [8.97, 9.841, 21.279], [3.723, 9.575, 25.357], [7.105, 1.843, 22.73], [1.96, 7.39, 21.204], [7.223, 5.695, 26.851], [1.945, 2.158, 21.212], [8.973, 8.461, 25.083], [0.235, 1.846, 23.042], [8.968, 0.743, 22.703], [5.472, 3.211, 25.079], [0.23, 5.696, 26.854], [1.968, 1.736, 26.465], [8.862, 8.948, 15.812], [5.423, 0.664, 22.712], [7.232, 8.529, 21.648], [3.755, 1.884, 22.99], [0.224, 9.577, 25.359], [0.217, 0.442, 26.834], [8.975, 6.994, 26.479], [0.243, 8.566, 21.618], [7.222, 4.329, 25.376], [5.127, 1.39, 18.642], [3.72, 2.884, 26.894], [0.227, 8.14, 26.893], [8.949, 8.302, 18.854], [9.079, 2.168, 21.21], [0.426, 1.677, 15.893], [9.662, 5.184, 17.854], [2.563, 3.573, 15.113], [5.355, 9.053, 17.456], [7.831, 8.777, 15.304], [10.105, 8.399, 18.849], [3.712, 3.444, 15.222], [0.833, 7.905, 14.611], [1.353, 8.925, 14.425], [3.924, 4.498, 18.911], [7.209, 9.842, 23.225], [3.274, 0.836, 16.217], [4.983, 1.882, 20.836], [2.806, 0.312, 17.137], [10.196, 4.438, 18.544], [8.142, 0.416, 18.113], [5.534, 7.313, 21.222], [0.344, 6.874, 14.813], [0.209, 4.587, 23.216], [7.793, 8.204, 18.89], [3.195, 7.156, 16.46], [4.689, 8.738, 18.335], [0.309, 1.264, 14.822], [8.041, 1.384, 17.483], [5.658, 5.787, 18.067], [7.992, 2.33, 16.816], [4.236, 6.421, 14.523], [4.858, 3.348, 15.35], [3.719, 6.797, 15.485], [6.799, 8.608, 14.81], [2.318, 10.259, 18.032], [4.803, 5.138, 18.495], [5.61, 1.929, 19.607], [0.242, 3.682, 19.245]]}, "structure_after_r2SCAN": {"cell_angstrom": [10.5, 10.5, 32.0], "elements": "Si O O Si O O O O O O O O O O Si O O O O Si O Si O Si O O O Si O O Si O Si Si O O O O O Si O O Si Si Si Si Si O O O O O O Si Si O O O Si Si Si Si O O O O O O Si Si O O O O O Hf O O Hf Hf O O O Hf Hf O Hf O Hf O O Hf O O O O O O O O O O Hf Hf O Hf O Hf Hf Hf O O Hf O O O O O O O O Hf O O O O O O Hf O O Hf O Hf Hf O Hf O Hf Hf Hf O O O C O C O O O C O C C O O O O O C C O O O O O O C O C O O O O C O O C C O", "tags": "011000001100101101111111010100100110011011101011111001101100001100000110122221121212221222111222221221211121111121112211121121211222111122212122111111111111111111111111111111111111", "positions_angstrom": [[5.218, 5.362, 7.865], [1.067, 6.049, 11.432], [8.304, 3.13, 10.226], [4.324, 3.213, 5.976], [1.137, 1.319, 5.792], [6.629, 0.207, 5.995], [0.399, 10.289, 7.946], [4.559, 6.758, 7.306], [1.386, 5.73, 8.88], [2.162, 0.711, 12.31], [2.836, 3.386, 5.334], [2.194, 7.564, 6.522], [0.785, 8.22, 9.896], [7.838, 1.337, 8.112], [1.334, 2.884, 9.249], [9.518, 6.163, 9.86], [4.456, 1.588, 6.105], [8.986, 9.23, 9.569], [5.692, 7.065, 11.706], [8.594, 2.275, 11.605], [5.612, 5.516, 9.411], [4.418, 9.817, 9.259], [3.64, 0.302, 10.256], [5.79, 2.762, 11.647], [0.028, 6.51, 5.374], [10.226, 10.227, 11.718], [10.154, 7.907, 7.527], [10.467, 7.094, 10.816], [5.563, 3.87, 5.1], [4.366, 4.037, 7.399], [0.696, 1.013, 11.587], [4.326, 9.26, 6.154], [7.028, 4.199, 5.802], [10.296, 5.22, 8.811], [9.484, 7.889, 11.796], [3.38, 8.829, 8.518], [7.637, 2.713, 6.01], [5.56, 8.97, 10.003], [4.604, 1.822, 12.265], [1.472, 2.885, 6.071], [3.511, 6.051, 10.716], [7.358, 9.203, 11.882], [5.828, 8.706, 11.576], [0.607, 7.782, 6.204], [2.108, 5.393, 10.335], [0.201, 0.11, 6.325], [8.886, 9.363, 11.22], [5.377, 4.338, 11.695], [10.115, 2.198, 12.159], [7.234, 2.578, 12.48], [4.658, 9.649, 12.334], [1.792, 2.91, 7.662], [9.182, 0.542, 6.014], [5.09, 5.756, 10.929], [7.505, 1.836, 9.585], [9.522, 5.233, 7.423], [5.987, 2.167, 10.099], [1.059, 1.495, 10.058], [10.381, 8.952, 8.759], [7.81, 1.194, 6.51], [5.103, 0.162, 6.546], [3.623, 8.076, 7.093], [10.431, 3.671, 9.228], [8.194, 0.847, 10.766], [5.194, 0.178, 8.154], [0.514, 9.245, 5.49], [6.644, 5.122, 7.097], [0.252, 3.848, 5.598], [9.777, 5.136, 5.836], [3.751, 0.477, 11.861], [2.319, 3.77, 10.233], [8.309, 4.967, 5.114], [1.964, 3.864, 21.587], [5.465, 7.706, 25.364], [5.467, 4.987, 25.18], [1.969, 6.241, 26.762], [1.968, 4.988, 25.18], [3.72, 9.066, 23.474], [8.976, 5.241, 23.054], [5.463, 0.986, 26.753], [7.211, 6.355, 23.336], [3.714, -0.307, 27.118], [0.205, 9.089, 23.502], [7.214, 8.824, 25.65], [0.216, 3.579, 25.668], [1.963, 2.461, 25.371], [3.71, 7.771, 21.856], [7.212, 2.133, 27.188], [8.962, 0.986, 26.756], [8.965, 2.464, 25.375], [8.993, 3.896, 21.51], [3.612, 2.596, 21.872], [5.468, 3.665, 21.622], [7.214, 7.388, 27.184], [1.959, -0.263, 25.167], [8.969, 4.992, 25.186], [8.962, -0.261, 25.167], [1.967, 7.708, 25.364], [8.992, 6.634, 21.526], [0.213, 2.132, 27.189], [5.464, -0.265, 25.166], [6.717, 1.81, 19.942], [3.715, 3.576, 25.66], [1.965, -0.023, 23.022], [0.227, 6.38, 23.353], [5.48, 5.171, 23.024], [3.717, 7.389, 27.183], [1.968, 5.252, 23.05], [7.381, 2.642, 21.75], [0.249, 2.538, 21.922], [7.266, 3.842, 23.484], [3.698, 3.842, 23.505], [5.466, 6.24, 26.763], [5.501, 9.02, 21.567], [3.733, 6.351, 23.288], [1.954, 9.079, 21.584], [7.212, -0.309, 27.123], [3.719, 4.944, 27.135], [0.611, 2.137, 16.627], [3.773, 7.966, 19.471], [8.973, 9.092, 21.571], [3.716, 8.824, 25.646], [7.086, 1.093, 23.014], [1.949, 6.626, 21.492], [7.216, 4.945, 27.14], [1.928, 1.388, 21.506], [8.966, 7.71, 25.372], [0.226, 1.099, 23.349], [8.954, -0.018, 23.003], [5.466, 2.46, 25.369], [0.223, 4.945, 27.143], [1.962, 0.986, 26.755], [8.19, 8.589, 15.538], [5.415, -0.094, 23.014], [7.208, 7.776, 21.909], [3.75, 1.129, 23.276], [0.217, 8.826, 25.648], [0.211, -0.309, 27.124], [8.968, 6.243, 26.768], [0.231, 7.81, 21.936], [7.215, 3.578, 25.665], [5.236, 0.449, 18.956], [3.713, 2.134, 27.184], [0.22, 7.389, 27.182], [8.741, 7.867, 19.209], [9.072, 1.406, 21.514], [0.322, 1.49, 15.707], [9.626, 4.669, 18.41], [2.57, 3.244, 14.385], [5.217, 8.317, 17.691], [7.158, 8.345, 15.066], [9.878, 7.907, 18.996], [3.707, 3.339, 14.621], [0.165, 7.18, 14.396], [0.869, 8.099, 14.3], [3.72, 3.154, 19.438], [7.211, 9.088, 23.502], [3.761, 0.676, 15.873], [4.964, 1.077, 21.104], [3.18, 0.051, 16.665], [10.13, 3.788, 18.955], [8.319, -0.076, 18.143], [5.487, 6.548, 21.48], [-0.519, 6.248, 14.504], [0.197, 3.841, 23.504], [7.588, 7.808, 19.407], [3.085, 6.896, 16.063], [4.515, 8.168, 18.59], [0.036, 0.831, 14.798], [8.067, 0.958, 17.685], [5.165, 4.683, 18.457], [7.867, 1.985, 17.182], [3.667, 6.283, 13.902], [4.837, 3.463, 14.875], [3.38, 6.6, 14.979], [6.124, 8.103, 14.595], [2.576, 9.924, 17.433], [4.466, 3.922, 18.964], [5.641, 1.073, 19.917], [0.165, 2.883, 19.474]]}, "run_times": ["melt and quench of 2 cells with the learned potential PET-MAD, 64 runs (180 atoms): 2,877 to 6,051 s each on 4 vCPUs (AMD EPYC, Intel Xeon).", "r²SCAN relaxation, 117 runs (180 atoms): 285 to 1,718 s each on 16 vCPUs (AMD EPYC, Intel Xeon).", "HSE06 single point, 3 runs (180 atoms): 545 to 676 s each on 16 vCPUs (AMD EPYC).", "r²SCAN relaxation, 4 runs (180 atoms): 902 to 1,943 s each on 16 vCPUs (AMD EPYC, Intel Xeon)."]}